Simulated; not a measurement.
{"formula": "HgPu2O2", "space_group": "I4/mmm", "property": "orbital make-up of the electronic states", "method": {"name": "r²SCAN, with Löwdin's projections of the states", "program": "our DFT code", "known_error": "In our tests on 61 crystals, our DFT code and VASP agreed within 0.05 eV on a centre and 1 point on a share nine times in ten, but another choice of orbitals often changes a share by 10 to 60% of itself, and typically moves a centre by 0.1 eV, or by 0.3 for an early metal's d and 0.7 for a metal's p."}, "notes": ["Our DFT code projects the states on free atoms' orbitals, made orthogonal by Löwdin's method, and our own script averages over energy, so counts and shares are approximate.", "A shell's centre is the mean energy of the middle 80% of its filled states, over all its element's atoms, and its marks are the means around their 10% and 90% points. Its count includes its share of the bonds, so a formally empty shell has one too.", "What a shell has below the lowest energy that is counted, as in the 2s bands of N, O and F, is left out, so its count can be short.", "Energies are from the Fermi level, and states are counted down to −12 eV, or −17 for Hg 5d. A shell may have gaps between its marks, so its centre is a mean and needn't be a level. Weight in a distant band can pull a mark far out, and the centre too.", "In reality the 5f states of Pu are much changed by spin–orbit coupling and by correlation, which are left out, so their figures are only a rough guide.", "Densities of states are of both spins, and are converged to about 5%, except beside narrow peaks and in dips. Those at the Fermi level are averaged over about 0.1 eV, so beside a steep edge they take in its tail.", "The rest of the states lies in shells that aren't named, such as most elements' outer s, or in no orbital, as between the atoms. Most metals' empty p shells aren't projected on, so their neighbours' counts and shares take in part of that weight.", "The d shell of Pu is wide enough to take in part of the neighbours' states, so its weight in the filled states and at the Fermi level can be too high.", "These states are calculated without spin–orbit coupling, which would split Hg 5d.", "The remaining notes are on the crystal's structure and ground state.", "A partly filled 5f shell has several states in r²SCAN, and a calculation can end in one that is up to 0.1 eV per atom above the lowest, with another gap and another ranking of the magnetic orders. In our tests, r²SCAN's volumes for metals with moments on plutonium ran from 6% too small to 10% too large.", "The ground state's moments on plutonium are the spins alone, without the orbital moments that spin–orbit coupling brings. The real moments on plutonium, and their order, may be quite different, and in many such metals they vanish.", "DFT can miss strong correlation in the 5f bands of plutonium, so the real states at the Fermi level may be quite different.", "Without a U, r²SCAN can turn an insulating oxide or halide with moments into a metal.", "r²SCAN can give a metal moments that are too large, or that the real one lacks, and can choose the wrong order."], "caution": "The crystal's structure or ground state is in some doubt; see the notes after the results.", "values": {"filled_shells": {"Hg 5d": {"electrons_per_atom": 9.9, "centre_eV": -7.73, "lower_mark_eV": -7.9, "upper_mark_eV": -7.5}, "Pu 6d": {"electrons_per_atom": 1.7, "centre_eV": -4.13, "lower_mark_eV": -6.7, "upper_mark_eV": -0.5}, "Pu 5f": {"electrons_per_atom": 5.3, "centre_eV": -1.08, "lower_mark_eV": -2.8, "upper_mark_eV": -0.4}, "O 2p": {"electrons_per_atom": 4.7, "centre_eV": -5.32, "lower_mark_eV": -6.2, "upper_mark_eV": -4.2}}, "states_at_the_fermi_level_per_eV_per_atom": 0.72, "mean_states_per_eV_per_atom_in_ranges_from_the_fermi_level": {"−1.5 to 0 eV": 1.39, "−0.3 to 0 eV": 0.49, "0 to 0.3 eV": 0.89, "0 to 1.5 eV": 0.88}, "shares_at_the_fermi_level_percent": {"Pu 5f": 72, "Pu 6d": 16, "O 2p": 2, "the rest": 9}, "states_at_the_fermi_level_per_eV_per_atom_of_its_element": {"Hg 5d": 0.015, "Pu 6d": 0.3, "Pu 5f": 1.3, "O 2p": 0.042}}, "structure": {"cell": {"a": 4.005, "c": 12.431}, "sites": [["Hg", "2a", 0, 0, 0], ["Pu", "4e", 0, 0, 0.3448], ["O", "4d", 0, 0.5, 0.25]], "relaxed_in": "r²SCAN", "starting_structure": "a guess, made by putting other elements into another crystal's structure, and relaxing or resizing it with learned potentials"}, "ground_state": {"method": "r²SCAN", "program": "our DFT code", "energy_above_hull_meV_per_atom": 5, "magnetic_order": "antiferromagnetic"}, "notes_on_the_results": {"notes": ["Within 1.5 eV of the Fermi level the density of states, per eV and atom and averaged over about 0.1 eV, is highest (2.32) at −1.45 eV. It stays above half of that from −1.63 to −0.88 eV, which reaches beyond those 1.5 eV. Within 1.5 eV of the Fermi level it is lowest (0.29) at the upper end of that range.", "The remaining notes are on the crystal's structure and ground state.", "In its magnetic order, a distortion strains the crystal by up to 0.4%, which is averaged out in the structure that is given."]}, "run_times": {"this_property": ["Our DFT code, r²SCAN single point with density of states (10 atoms, 405 k-points, 2,601-point k-mesh for the density of states, spin-polarised): 2.8 min on 16 vCPUs (Intel Xeon)."]}}